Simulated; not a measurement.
{"formula": "Ca2Pt3CuGe4", "space_group": "P-4m2", "property": "optical response and colour of a metal", "method": {"name": "r²SCAN", "program": "dft", "known_error": "In our tests on 21 metals, its reflectance near 633 nm missed the measured one by 4 percentage points in the median, but by 19 to 28 in copper, TiN and AuAl₂, and in an earlier test by 38 in VN."}, "notes": ["The spectrum is that of independent particles, without local fields or spin–orbit coupling. The free electrons' damping isn't calculated, but taken as 0.1 eV. The transitions between bands are smeared by 0.1 eV, and their lifetimes, which would smooth peaks and dips, are left out.", "A reflectance is a flat surface's at normal incidence, and the colour is that of its mirror reflection in daylight. They and ε are means over polarisations. The film is free-standing and has that mean ε, and the sunlight is AM1.5G. The sphere is far smaller than the wavelength, and a value for a range is a mean over photon energy.", "The lowest plasmon is taken as the first energy at which ε₁ rises through zero with an ε₂ under 2, or under 5 if that zero is sharp. The strongest peak of energy loss can lie far higher. Over 8 eV ε₁ often grazes zero, so the plasmon can be many eV wide, and another zero could have counted. Its energy hasn't been tested against measurement."], "values": {"unscreened_plasma_energy_of_free_electrons_eV": 4.85, "least_unscreened_plasma_energy_over_polarisations_eV": 2.88, "polarisation_of_plasmon_and_onset": "across c", "lowest_plasmon_eV": 14.18, "interband_onset_eV": null, "reflectance_percent": {"450 nm": 47, "550 nm": 61, "633 nm": 67, "650 nm": 67}, "permittivity_at_633_nm": {"ε1": -11, "ε2": 13}, "interband_ε2": {"0.5 eV": 83, "0.75 eV": 50, "1 eV": 34, "1.25 eV": 21, "1.5 eV": 19, "2 eV": 12, "3 eV": 5.4, "5 eV": 6.3}, "plasmonic_quality_−ε1/ε2_at_633_nm": 0.83, "colour_CIELAB": {"L*": 82, "a*": 0, "b*": 14, "C*": 14}, "sunlight_absorbed_by_an_opaque_piece_percent": 34, "daylight_through_a_10_nm_film_percent": 39, "width_of_hyperbolic_range_eV": 0.0, "absorption_of_a_small_sphere_in_water_um2_per_um3": {"400 to 700 nm": 31, "700 to 1350 nm": 5.0}, "mean_interband_ε2_from_800_to_2500_nm": 38}, "structure": {"cell": {"a": 4.276, "c": 10.123}, "sites": [["Ca", "2g", 0, 0.5, 0.2479], ["Pt", "1a", 0, 0, 0], ["Pt", "2g", 0, 0.5, 0.6283], ["Cu", "1b", 0.5, 0.5, 0], ["Ge", "1c", 0.5, 0.5, 0.5], ["Ge", "1d", 0, 0, 0.5], ["Ge", "2g", 0, 0.5, 0.8722]], "relaxed_in": "r²SCAN", "starting_structure": "a calculated one from the Alexandria database"}, "ground_state": {"method": "r²SCAN", "program": "dft", "energy_above_hull_meV_per_atom": 12, "magnetic_order": "none"}, "notes_on_the_results": {"notes": ["The free electrons' plasma energy is 4.85 eV (5.6 across c and 2.9 along c). The plasmon is given for light polarised across c, where the crystal conducts best. That polarisation's ε₁ first rises through zero at 2.92 eV, but with an ε₂ of 6.3 that is too damped to count as a plasmon. The lowest zero that is sharp, or has little loss, is the plasmon at 14.18 eV. By axis, the lowest plasmons are: none under 8 eV (a zero at 2.92 eV is too damped) across c and 3.20 eV (a zero at 0.16 eV is too damped) along c.", "Up to 8 eV, the mean ε₂ of the transitions between bands has a local peak of 7.6 at 6.0 eV. For light polarised across c, the ε₂ of the transitions between bands is already over 1 at 0.3 eV, the lowest energy that is looked at, so no onset is given. A clear window, in which it stays under 1 just above the plasmon, is looked for only where the plasmon lies under 5 eV.", "At 633 nm, depending on the polarisation, it reflects 65% across c and 70% along c, a contrast of 5 points.", "Between 0.5 and 5 eV, a small sphere of it in water absorbs with its most prominent peak at 2.95 eV, where its cross-section for each volume is 51 μm² per μm³ and ε is −3.1 + 3.9i for the polarisation that absorbs most. The sphere's plasmon needs ε₁ near −3.5 and a small ε₂.", "From 5.62 eV to 6.14 eV, ε₁ is negative for one polarisation and positive for another, and that is the widest of several such stretches. But to count as hyperbolic it has to be larger in size than ε₂ in both, and no such range is 0.05 eV wide. Within that stretch it comes nearest at 5.95 eV, where ε is 1.4 + 8.1i across c and −1.1 + 6.5i along c."]}, "run_times": {"this_property": ["r²SCAN single point with independent-particle optics (10 atoms, 294 k-points, 147-point k-mesh for the optics, 158 bands, k·p interpolation between the k-points): 1.7 min on 4 vCPUs (AMD EPYC)."]}}